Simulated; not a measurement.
{"formula": "Re4Si7", "space_group": "Cm", "property": "relaxed structure and ground state", "method": {"name": "r²SCAN+rVV10", "program": "dft", "spin_orbit_shift_from": {"band gap": "r²SCAN+rVV10+SOC", "formation energy": "r²SCAN+rVV10+SOC"}, "in_general": "The crystal is relaxed with density functional theory in a plane-wave PAW code, using r²SCAN+rVV10, with spin. That is r²SCAN, a meta-GGA functional, with the nonlocal rVV10 term for dispersion forces. DFT starts from a learned potential's guess (PET-MAD or PET-OMat) where that lies near the starting structure, and from the starting structure too where the guess goes far. A few collinear magnetic orders are tried wherever a moment survives, and the relaxation keeps the starting symmetry unless such an order lowers it. All this is at 0 K, for perfectly ordered crystals, without zero-point energy, spin–orbit coupling or a Hubbard U.", "caveats": ["The semiconductor called ReSi₂ lacks an eighth of that Si. This is Re₄Si₇, with those vacancies ordered."]}, "structure": {"cell": {"a": 23.103, "b": 3.135, "c": 8.277, "beta": 92.77}, "sites": [["Re", "2a", 0, 0, 0], ["Re", "2a", 0.1162, 0, 0.8585], ["Re", "2a", 0.2455, 0, 0.7395], ["Re", "2a", 0.3711, 0, 0.6077], ["Re", "2a", 0.4972, 0, 0.4777], ["Re", "2a", 0.6223, 0, 0.3675], ["Re", "2a", 0.7462, 0, 0.2565], ["Re", "2a", 0.8706, 0, 0.1135], ["Si", "2a", 0.0381, 0, 0.2838], ["Si", "2a", 0.0774, 0, 0.5743], ["Si", "2a", 0.1728, 0, 0.1293], ["Si", "2a", 0.2035, 0, 0.4497], ["Si", "2a", 0.3287, 0, 0.3126], ["Si", "2a", 0.3415, 0, 0.8923], ["Si", "2a", 0.4528, 0, 0.1853], ["Si", "2a", 0.53, 0, 0.7792], ["Si", "2a", 0.5823, 0, 0.0718], ["Si", "2a", 0.6634, 0, 0.6758], ["Si", "2a", 0.7597, 0, 0.9701], ["Si", "2a", 0.7896, 0, 0.5452], ["Si", "2a", 0.9156, 0, 0.4158], ["Si", "2a", 0.9229, 0, 0.7964]], "relaxed_in": "r²SCAN+rVV10", "starting_structure": "a calculated one from the Materials Project", "before_relaxation": {"space_group": "Cm", "cell": {"a": 23.299, "b": 3.159, "c": 8.344, "beta": 92.85}, "sites": [["Re", "2a", 0, 0, 0], ["Re", "2a", 0.1162, 0, 0.8603], ["Re", "2a", 0.2461, 0, 0.7404], ["Re", "2a", 0.3714, 0, 0.6063], ["Re", "2a", 0.4967, 0, 0.479], ["Re", "2a", 0.6219, 0, 0.3702], ["Re", "2a", 0.746, 0, 0.2569], ["Re", "2a", 0.8705, 0, 0.114], ["Si", "2a", 0.0378, 0, 0.2848], ["Si", "2a", 0.0777, 0, 0.5751], ["Si", "2a", 0.1742, 0, 0.1253], ["Si", "2a", 0.2032, 0, 0.4507], ["Si", "2a", 0.3285, 0, 0.3119], ["Si", "2a", 0.3433, 0, 0.8905], ["Si", "2a", 0.4525, 0, 0.1844], ["Si", "2a", 0.5306, 0, 0.7798], ["Si", "2a", 0.5824, 0, 0.0745], ["Si", "2a", 0.6639, 0, 0.6784], ["Si", "2a", 0.7619, 0, 0.9712], ["Si", "2a", 0.7896, 0, 0.5455], ["Si", "2a", 0.9153, 0, 0.4139], ["Si", "2a", 0.9261, 0, 0.7871]]}}, "values": {"volume_Å3_per_atom": 13.61, "density_g_per_cm3": 10.44, "formation_energy_eV_per_atom": -0.43, "cohesive_energy_eV_per_atom": 6.4, "band_gap_eV": 0.0, "formation_energy_with_spin_orbit_eV_per_atom": -0.395, "band_gap_with_spin_orbit_eV": 0.0, "magnetic_order": "none"}, "notes_on_the_results": {"notes": ["Relaxed Re₄Si₇: space group Cm, 22 atoms in the primitive cell, 13.61 Å³ per atom, 10.44 g/cm³", "Neighbours: Re1, Re3, Re4 and Re5 have 8 Si at 2.39 to 2.59 Å and 4 Re at 2.98 to 3.19 Å. Re2 has 8 Si at 2.47 to 2.59 Å and 4 Re (1 at 2.98, 2 at 3.14 and 1 at 3.19 Å). Re6 has 10 Si at 2.51 to 2.82 Å and 4 Re (1 at 3.05, 1 at 3.07 and 2 at 3.14 Å). Re7 has 8 Si at 2.41 to 2.55 Å and 4 Re (1 at 3.05, 2 at 3.14 and 1 at 3.16 Å). Re8 has 9 Si at 2.48 to 2.94 Å and 4 Re (2 at 3.14, 1 at 3.16 and 1 at 3.18 Å). Si1, Si4 and Si9 have 5 Re at 2.46 to 2.57 Å and 5 Si at 2.53 to 2.71 Å. Si2 has 5 Re (1 at 2.48, 2 at 2.53 and 2 at 2.58 Å) and 5 Si (1 at 2.53, 2 at 2.59 and 2 at 2.64 Å). Si3 has 5 Re (2 at 2.50, 1 at 2.54 and 2 at 2.82 Å) and 5 Si (2 at 2.64, 1 at 2.71 and 2 at 2.91 Å). Si5, Si7, Si10, Si12 and Si13 have 5 Re at 2.47 to 2.68 Å and 4 Si at 2.62 to 2.67 Å. Si6 has 4 Re (3 at 2.48 and 1 at 2.50 Å) and 4 Si (2 at 2.56 and 2 at 2.60 Å). Si8 has 5 Re (2 at 2.53, 1 at 2.57 and 2 at 2.59 Å) and 5 Si (2 at 2.59, 1 at 2.65 and 2 at 2.94 Å). Si11 has 4 Re (1 at 2.41, 2 at 2.48 and 1 at 2.77 Å) and 4 Si (2 at 2.56 and 2 at 2.91 Å). Si14 has 4 Re (1 at 2.39, 2 at 2.48 and 1 at 2.94 Å) and 4 Si (2 at 2.60 and 2 at 2.94 Å).", "Formation energy: −0.430 eV per atom, from hcp Re (space group P6_3/mmc) and Si (space group Fd-3m).", "Magnetism: no moments. No lower state came from starting with parallel spins.", "Band gap (r²SCAN+rVV10): none, as the valence and conduction bands overlap, by at least 0.04 eV. The density of states at the Fermi level, averaged over about 0.1 eV, is under 0.02 per eV per atom.", "Band gap in r²SCAN+rVV10, with spin–orbit coupling: none, as the valence and conduction bands overlap by at least 0.08 eV. Without it there is none, as they overlap by at least 0.04 eV. The two overlaps come from different k-points, so a change in them needn't all be the coupling's. The coupling hardly changes the density of states at the Fermi level.", "In r²SCAN+rVV10 the coupling raises the formation energy by 0.035 eV per atom, to −0.395."]}, "run_times": {"this_calculation": ["The learned potential PET-MAD, first guess at the structure, which DFT may not use (22 atoms): 14 s on 4 vCPUs (AMD EPYC).", "r²SCAN+rVV10 single point, 5 runs (22 atoms): from 10 s (40 k-points, spin-polarised) to 68 s (144 k-points, spin-polarised, light settings) on 16 vCPUs, summing to 2.8 min.", "r²SCAN+rVV10 relaxation (22 atoms, 144 k-points, 6 steps): 19 s on 16 vCPUs (AMD EPYC).", "r²SCAN+rVV10 single point with band energies, 3 runs (22 atoms, 225 k-points): from 28 s (bands at 24 k-points) to 55 s (bands at 301 k-points) on 16 vCPUs, summing to 2.1 min.", "r²SCAN+rVV10 single point with density of states (22 atoms, 80 k-points, 640-point k-mesh for the density of states): 59 s on 16 vCPUs (Intel Xeon).", "r²SCAN+rVV10+SOC single point with density of states (22 atoms, 80 k-points, 640-point k-mesh for the density of states): 2.2 min on 16 vCPUs (Intel Xeon).", "r²SCAN+rVV10+SOC single point with band energies (22 atoms, 80 k-points, bands at 12 k-points): 47 s on 16 vCPUs (Intel Xeon).", "Together these used 2.5 vCPU-hours."]}}